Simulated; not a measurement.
{"formula": "Rb2Yb2SbP", "space_group": "P4mm", "property": "electric field gradients and quadrupole couplings", "method": {"name": "r²SCAN+rVV10", "program": "dft", "known_error": "In our tests on 74 crystals, 83 quadrupole couplings of various elements lay typically 10% from the measured ones, and within 25% four times in five, though small ones can be far off."}, "notes": ["The gradients are for atoms at rest. Vzz is the tensor's principal value of largest size. A coupling is the size of eQVzz/h, for the isotope's tabulated quadrupole moment Q (Stone, IAEA, INDC(NDS)-0833, 2021). A site's number counts its element's sites in the structure's order.", "Spin–orbit coupling is left out, which can move the gradients at and beside Yb and Sb. In our tests it moved some heavy elements' by next to nothing, and Bi's in Bi₂Se₃ by over half.", "The remaining notes are on the crystal's structure and ground state.", "r²SCAN binds trivalent Yb too weakly, by about 0.6 eV for each Yb atom beyond its usual error, and divalent YbCl₂ by 0.4, in our tests against measurement.", "r²SCAN puts ytterbium's filled 4f states too high, so the real gap may be much wider than r²SCAN's.", "With spin–orbit coupling a gap in r²SCAN+rVV10 is usually too narrow, so it needn't be nearer the real one than the gap without."], "structure": {"cell": {"a": 5.086, "c": 8.225}, "sites": [["Rb", "1a", 0, 0, 0], ["Rb", "1b", 0.5, 0.5, 0.2578], ["Yb", "2c", 0.5, 0, 0.6508], ["Sb", "1a", 0, 0, 0.4344], ["P", "1b", 0.5, 0.5, 0.809]], "relaxed_in": "r²SCAN+rVV10", "starting_structure": "a calculated one from the Open Quantum Materials Database"}, "values": {"sites": {"Rb1": {"Vzz_1e21_V_per_m2": -1.72, "asymmetry": 0.0, "isotope": "87Rb", "quadrupole_coupling_size_MHz": 5.56, "highest_NQR_line_MHz": 2.78}, "Rb2": {"Vzz_1e21_V_per_m2": 0.045, "asymmetry": 0.0, "isotope": "87Rb", "quadrupole_coupling_size_MHz": 0.147, "highest_NQR_line_MHz": 0.073}, "Yb": {"Vzz_1e21_V_per_m2": null}, "Sb": {"Vzz_1e21_V_per_m2": 7.81, "asymmetry": 0.0, "Vzz_axis": "along c", "isotope": "121Sb", "quadrupole_coupling_size_MHz": 103, "highest_NQR_line_MHz": 30.8}, "P": {"Vzz_1e21_V_per_m2": 1.58, "asymmetry": 0.0}}}, "ground_state": {"method": "r²SCAN+rVV10", "program": "dft", "energy_above_hull_meV_per_atom": 103, "magnetic_order": "none"}, "notes_on_the_results": {"notes": ["In 10²¹ V/m², Vzz comes out as −13.7 (asymmetry 0.46) at Yb. That isn't given as a value, since the f shell may be partly filled, and this calculation can't be relied on for which of its orbitals are filled.", "By Löwdin's projections, Sb's p orbital along the axis of Vzz holds 1.36 electrons, and the two across it 1.42 each on average. These counts move charge from anions to cations, so they compare only between sites with like neighbours, and to about 0.03 electron. In our tests an imbalance of under 0.2 electron followed the gradient poorly.", "The remaining notes are on the crystal's structure and ground state.", "Spin–orbit coupling takes the ground state's density of states at the Fermi level from 0.00 to 10.20 per eV per atom."]}, "run_times": {"this_property": ["r²SCAN+rVV10 single point with electric field gradients (6 atoms, 192 k-points): 30 s on 4 vCPUs (Intel Xeon).", "r²SCAN+rVV10 single point (6 atoms, 192 k-points): 39 s on 4 vCPUs (Intel Xeon).", "Together these used 4.6 vCPU-minutes."]}}